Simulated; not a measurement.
{"formula": "CoS", "space_group": "P6_3/mmc", "property": "phonon-limited electrical resistivity", "method": {"name": "An attempt at harmonic phonons and their coupling to the electrons by linear response in r²SCAN, without spin–orbit coupling, and then at the Boltzmann equation, whose result our own script scales to the converged plasma energy", "program": "dft", "known_error": "In our tests it gave 0.35 to 1.6 times the measured resistivities of 37 compounds, and typically 0.85 times."}, "notes": ["Spin fluctuations are left out, and if they are strong here they would add to the resistivity.", "The remaining notes are on the crystal's structure and ground state.", "A real form can lie above another if it is made at high pressure or temperature. DFT can also misrank two forms, as r²SCAN puts rutile above anatase, and hcp Co above bcc.", "A non-collinear magnetic order, of which none was calculated, may be lower.", "Without a U, r²SCAN can turn an insulating sulfide or selenide with moments into a metal, as r²SCAN did GaV₄S₈ in our tests, though most such metals had no gap in HSE06 either.", "r²SCAN can give a metal moments that are too large, or that the real one lacks, and can choose the wrong order."], "caution": "Some of these results are doubtful; see the notes after them.", "structure": {"cell": {"a": 3.419, "c": 5.168}, "sites": [["Co", "2a", 0, 0, 0], ["S", "2c", "1/3", "2/3", 0.25]], "relaxed_in": "r²SCAN", "starting_structure": "a calculated one from the Materials Project"}, "values": {"resistivity_300K_microohm_cm": null}, "ground_state": {"method": "r²SCAN", "program": "dft", "energy_above_hull_meV_per_atom": 139, "magnetic_order": "antiferromagnetic"}, "notes_on_the_results": {"notes": ["No value is given. The ground state has moments, which a run in PBEsol didn't keep, and this calculation is of the crystal without them.", "The run's numbers follow all the same. They may be far off.", "The DFT code relaxed the crystal again in r²SCAN, where its volume is 5.8% smaller and its cell's proportions change by 5%. Linear response gave its harmonic phonons and their coupling to the electrons, on a mesh that stands for a supercell 13 Å wide. The electrons' smearing of 0.4 eV, with which the phonons were calculated, can hide a weak charge-density wave. For the sums over the Fermi surface, the phonons and their coupling were interpolated onto a much denser mesh.", "By the Boltzmann equation, phonons give a perfect crystal 33.4 μΩ cm at 300 K, as the inverse of its mean conductivity. It is 48.4 in the plane of a and b, and 20.6 along c.", "Carriers, in r²SCAN: a plasma energy of 4.58 eV, 0.55 states per eV per atom at the Fermi level, and a root mean square speed of 0.43 × 10⁶ m/s. The plasma energy is a root mean square over directions. It is 3.54 in the plane of a and b, and 6.15 along c.", "Scattering: λ = 0.53, and λ_tr = 0.70 with each collision counted by how much it turns the current. Half of λ_tr comes from phonons under 19.0 meV. The lifetime, by Drude's formula, is 6.98 fs.", "In μΩ cm, the resistivity is 1207 λ_tr over the square of the plasma energy in eV, times 0.93 for how fully 300 K excites the phonons, and times 0.89 for the rest: the current favours the states that scatter least, and the bands change within kT of the Fermi level. With only the temperature and the phonons' excitation changed, as in Ziman's formula, it rises by 0.377% per K at 300 K, and falls to 4.37 μΩ cm at 77 K, where that formula errs high. Half of the resistivity at 77 K comes from phonons under 16.7 meV.", "The mean free path, weighted by the current, is 3.72 nm. A square wire 8 nm wide along c, the best of three directions at right angles, would have 27.1 μΩ cm, if its walls scatter every electron diffusely. Wires in other directions may differ: in our two tests on cubic metals, they gave up to 7% more in NiAl, and about twice as much in ReO₃.", "By Drude's formula, the resistivity is scaled from the plasma energy on the Fermi surface's mesh to the converged one. The mean free path isn't scaled, and its change with the mesh isn't given. With an eighth of the points on the mesh for the Fermi surface, the resistivity comes out within 1%, and the wire's differs by 1%. The density of states on the mesh for the Fermi surface is 4% below the converged one, so λ is probably about as much too low. The figure that is given for the states at the Fermi level is the converged one, and not the mesh's. The phonons' own mesh wasn't refined. At q = (0, 0, 0.5) and q = (0.5, 0, 0.5) in the reciprocal axes of the cell that is given, where a distortion would double the primitive cell, the phonons are merely interpolated, so an instability there could be missed.", "The remaining notes are on the crystal's structure and ground state.", "The crystal lies 139 meV per atom above another structure of this formula, one from our own calculations in space group F-43m.", "In its magnetic order, a distortion strains the crystal by up to 0.2% and shifts atoms by up to 0.02 Å, which is averaged out in the structure that is given."]}, "run_times": {"this_property": ["r²SCAN single point (4 atoms, 245 k-points): 4 s on 4 vCPUs (AMD EPYC).", "r²SCAN relaxation (4 atoms, 847 k-points, 6 steps): 8 s on 4 vCPUs (Intel Xeon).", "r²SCAN relaxation (4 atoms, 5,200 k-points, 4 steps): 7 s on 16 vCPUs (AMD EPYC).", "r²SCAN DFPT electron–phonon coupling with its ground state, Boltzmann resistivity and Eliashberg equations (4 atoms, 1,296 k-points, 48-point q-mesh, 24,576-point fine k- and q-mesh): 4.1 min on 60 vCPUs (Intel Xeon).", "Together these used 4.2 vCPU-hours."]}}